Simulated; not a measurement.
{"formula": "Zn2TeSe", "space_group": "P-4m2", "property": "a calculation that gave no result", "of": {"calculation": "a search for hops corrected by DFT", "settings": {"ion": "Se", "by": "vacancy", "directions": 1}}, "method": {"name": "a search for hops corrected by DFT, for the crystal as relaxed in r²SCAN+rVV10", "program": "UPET 0.3.1, and the DFT code"}, "notes": ["The remaining notes are on the crystal's structure and ground state.", "The gap in r²SCAN+rVV10 is typically 20 to 30% too narrow, by our tests.", "With spin–orbit coupling a gap in r²SCAN+rVV10 is usually too narrow, so it needn't be nearer the real one than the gap without."], "caution": "The crystal's structure or ground state is in some doubt; see the notes after the results.", "structure": {"cell": {"a": 4.152, "c": 5.847}, "sites": [["Zn", "2g", 0, 0.5, 0.2686], ["Te", "1a", 0, 0, 0], ["Se", "1c", 0.5, 0.5, 0.5]], "relaxed_in": "r²SCAN+rVV10", "starting_structure": "an ordered model of a disordered alloy, made by putting other elements into a structure from the Materials Project or the Crystallography Open Database and relaxing it with the learned potential PET-OMat"}, "ground_state": {"method": "r²SCAN+rVV10", "program": "dft", "energy_above_hull_meV_per_atom": 25, "magnetic_order": "none"}, "notes_on_the_results": {"notes": ["No barrier is given for Se by vacancies, since DFT moves the vacancy's atoms so far from the learned potential's places that it may be another one. The search ran in the learned potential PET-MAD, in a supercell of 64 atoms that repeats every 11.7 Å, with the crystal's lattice held. The vacancy is made by removing Se²⁻, against a uniform background charge. Energies are counted from the vacancy's lowest form, and the potential's values, in the same supercell, are in brackets. Those come from structures that the potential relaxed and DFT didn't. The hop calculated in r²SCAN+rVV10 is one of 4.15 Å along a, with its saddle at 2.08 eV (2.28). The potential's own energies, on structures that it relaxed and DFT didn't, give 2.28 eV in this supercell. Taken as they stand, DFT's give a path in the ab plane at 2.08 eV. That figure fails a check, so it may be far off, and doesn't count as a value. The potential's own figures are also in doubt, since the top of a hop that may decide the barrier changes from 2.28 to 1.49 eV between supercells of 64 and 320 atoms. So large a fall of the potential's barrier probably isn't an effect of the cell's size. In 16 of 18 such falls that we tested, the saddle had slid off as it was relaxed again in the larger cell. Within one search, any second potential only recalculates the energies, with no atom moved, and its figures aren't given here.", "The remaining notes are on the crystal's structure and ground state.", "Another structure of this formula, one from Alexandria in space group I-42d, lies 11 meV per atom below the crystal."]}, "run_times": {"this_calculation": ["The learned potential PET-MAD, relaxations and nudged elastic bands for a vacancy's hops (63 atoms, at least 3 paths, minima and saddles relaxed again with 319 atoms): 8.4 min on 16 vCPUs (AMD EPYC).", "The learned potential PET-MAD, finite-difference Hessian to precondition DFT's steps, 2 runs (63 atoms): 54 to 57 s each on 4 vCPUs (AMD EPYC).", "r²SCAN+rVV10 single point, 13 runs (63 atoms, 1 k-point, charged cell): 25 to 43 s each on 4 vCPUs (AMD EPYC), summing to 7.4 min.", "Together these used 2.9 vCPU-hours."]}}